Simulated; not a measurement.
{"formula": "LaY2As2", "space_group": "P4/mbm", "property": "orbital make-up of the electronic states", "method": {"name": "r²SCAN+rVV10, with Löwdin's projections of the states", "program": "our DFT code", "known_error": "In our tests on 61 crystals, our DFT code and VASP agreed within 0.05 eV on a centre and 1 point on a share nine times in ten, but another choice of orbitals often changes a share by 10 to 60% of itself, and typically moves a centre by 0.1 eV, or by 0.3 for an early metal's d and 0.7 for a metal's p."}, "notes": ["Our DFT code projects the states on free atoms' orbitals, made orthogonal by Löwdin's method, and our own script averages over energy, so counts and shares are approximate."], "caution": "The crystal's structure or ground state is in some doubt; see the notes after the results.", "structure": {"cell": {"a": 8.029, "c": 3.889}, "sites": [["La", "2a", 0, 0, 0], ["Y", "4h", 0.1526, 0.6526, 0.5], ["As", "4g", 0.3529, 0.8529, 0]], "relaxed_in": "r²SCAN+rVV10", "starting_structure": "a calculated one from the Alexandria database"}, "values": {"filled_shells": null, "shares_at_the_fermi_level_percent": null}, "ground_state": {"method": "r²SCAN+rVV10", "program": "our DFT code", "energy_above_hull_meV_per_atom": 120, "magnetic_order": "antiferromagnetic"}, "notes_on_the_results": {"notes": ["A run for this analysis departs from the ground state's: a moment differs by 0.17 μB. So one of the two isn't converged, or they are in different states. For that reason its figures, which follow, don't count as the crystal's values. Filled states per atom, of the shells that this analysis covers, with their centre, and in brackets their mean energies around the 10% and the 90% mark: La 5d, 2.5 electrons at −1.86 eV (−6.47 to −0.21); La 4f, 0.1 electrons at −1.99 eV (−4.84 to −0.24); Y 4d, 2.0 electrons at −2.42 eV (−7.80 to −0.26); As 4s, 1.5 electrons at −10.99 eV (−11.52 to −9.80); As 4p, 3.8 electrons at −3.05 eV (−4.43 to −1.77). Energies are from the Fermi level, and states are counted down to −12 eV, or −17 for La 5d, Y 4d, As 4s and As 4p. A shell may have gaps between its marks, and a little weight in a distant band can pull either one far out. The d shells of La and Y are wide enough to take in part of their neighbours' states, so their counts can be too high. The f shell of La is empty in the free atom, so what is counted in it is mixed in from other states, and depends much on the projection.", "A run for this analysis departs from the ground state's: a moment differs by 0.17 μB. So one of the two isn't converged, or they are in different states. For that reason its figures, which follow, don't count as the crystal's values. States at the Fermi level, per eV and per atom of each element: La 5d 0.611, La 4f 0.036, Y 4d 0.442, As 4s 0.002 and As 4p 0.037. So the states there are 35% La 5d, 2% La 4f, 51% Y 4d, 4% As 4p and 7% in other orbitals. The d shells of La and Y are wide enough to take in part of their neighbours' states, so their shares can be too high. All the states, of both spins, per eV and atom: 0.348 at the Fermi level. Below it they average 0.591 over 0.3 eV and 0.403 over 1.5 eV, and above it 0.725 and 0.762. Averaged over about 0.1 eV, the curve that gives those means has 0.755 at its own Fermi level, so the figures at the Fermi level depend much on how the states are smeared and sampled. Within 1.5 eV of the Fermi level, and averaged over about 0.1 eV, that density is highest (0.93) at +1.30 eV. It is lowest (0.067) at −1.40 eV.", "The remaining notes are on the crystal's structure and ground state.", "Only some starts reach its moments, and DFT often gives such a metal moments that the real one lacks, so this one's may not be real."]}, "run_times": {"this_property": ["Our DFT code, r²SCAN+rVV10 single point with density of states, 4 runs (20 atoms, 576-point k-mesh for the density of states, spin-polarised): from 99 s to 4.2 min (both of those: 7×7×7 k-mesh) on 16 vCPUs, summing to 9.3 min."]}}